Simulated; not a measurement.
{"reaction": "SnCl2(PMe3) → SnCl2 + PMe3", "what": "Loss of PMe3 from dichloro(trimethylphosphine)tin as a neutral molecule, in the gas", "ligands": {"PMe3": "trimethylphosphine"}, "about": "Each species is calculated as one uncharged molecule in vacuum, in its lowest form found, whatever its form in a real solid, liquid or vapour. Molecules are chosen to fill series, and some have never been made.", "series": ["Loss of PMe3 from MCl2(PMe3) as a neutral molecule, in the gas", "Loss of L from SnCl2L as a neutral molecule, in the gas"], "method": {"program": "The DFT code, in Gaussian basis sets, with all electrons and scalar relativity (X2C).", "structures": "Shapes, conformers and spins were searched with the learned potential OrbMol-v2. The lowest few of each spin were then relaxed in PBE0-D3(BJ), which also gave the harmonic vibrations. That used x2c-TZVPPall on C and H, and the energies' basis on other atoms.", "energies": "Single points on those structures, each with a search for lower electronic states, in x2c-TZVPPall (quadruple zeta from K on) with added diffuse functions, and with no counterpoise correction. Open shells are unrestricted, and so is a singlet where that lowers it. Each species has the spin that is lowest in ωB97M-V, which is the main method. ωB97M(2) is a double hybrid.", "CCSD(T)": "On restricted Hartree–Fock orbitals, in x2c-TZVPPall, plus MP2's change on going to x2c-QZVPPall with added diffuse functions. Hf to Hg instead have cc-pwCVTZ-PP and cc-pwCVQZ-PP, with core potentials. The valence is correlated, with any shells just under it, and the rest is frozen. It isn't extrapolated to a complete basis.", "thermal_terms": "An ideal gas at 1 bar, of rigid rotors with PBE0-D3(BJ)'s unscaled harmonic vibrations. The entropy of modes under about 100 cm⁻¹ is damped by Grimme's formula. Only one conformer counts, so entropies and free energies of floppy molecules are rough. All the methods share these terms, and the spin–orbit shift.", "charges_and_bond_orders": "Intrinsic charges and spin populations come from the DFT code's own form of intrinsic atomic orbitals, and bond orders are Wiberg–Mayer indices in similar orbitals.", "spin_orbit_coupling": "Its shift is that of self-consistent two-component PBE0, in a triple-zeta basis with spin–orbit core potentials on heavy atoms. A light degenerate radical has its first-order lowering instead, and a free F, Cl or Br atom has its hydride's shift plus that lowering (an atom's from the DFT code's built-in PBE atom)."}, "check_against_measurements": "This reaction counts as unchecked, as the check had too few cases like it. On 25 measured binding enthalpies of neutral ligands (mostly CO on transition metals, and amines and ethers on group 13), ωB97M-V is off by a mean of 13 kJ/mol (12%), and misses the marks that were set beforehand.", "check_of_the_search": "Of 139 random reactions that were searched again, with 2.5 times the effort and other random starts, 0 of 263 species and 2 of 32 saddles came out over 4 kJ/mol lower. The largest fall in a barrier was 41 kJ/mol (13%). The reaction enthalpies moved by a mean of 0.1 kJ/mol (0.04%). That leaves out 1 whose repeat hadn't ended.", "products_less_reactants": {"enthalpy_at_298_K_kJ_per_mol": {"ωB97M-V": 102.8, "PBE0-D3(BJ)": 115.6, "r²SCAN-D4": 111.7, "ωB97M(2)": 103.6, "CCSD(T)": 101.0}, "agreement": "The 5 values agree on its sign. They span 15 kJ/mol, or 14% of ωB97M-V's.", "its_parts_kJ_per_mol": {"ωB97M-V electronic energy": 110.0, "spin–orbit shift": -0.2, "PBE0-D3(BJ) zero-point energy": -5.2, "heating to 298 K": -1.8}, "PBE0-D3(BJ)_entropy_at_298_K_J_per_mol_K": 154, "ωB97M-V_Gibbs_energy_at_1_bar_kJ_per_mol": {"298 K": 57, "500 K": 23, "700 K": -9}, "D3(BJ)_dispersion's_part_of_PBE0's_value_kJ_per_mol": 20.6}, "the_broken_bond_in_PBE0-D3(BJ)": {"ligand": "PMe3", "distances_Å": {"Sn–P": 2.698}, "bond_order": 0.66, "relaxed_force_constant_N_per_m": 75, "ligand's_intrinsic_charge_e": 0.43, "ligand's_Bader_charge_e": 0.25, "electronic_energy_to_part_the_unrelaxed_fragments_kJ_per_mol": 143, "their_relaxation_afterwards_kJ_per_mol": {"the rest": -7, "the ligand": -15}}, "ceilings_on_the_rate": {"method": "A rough ceiling, as no path was searched: the equilibrium constant, times the rate at which the two products would rejoin if every collision of hard spheres 5 Å across did so, and at most kT/h. A barrier to rejoining, a change of spin or the need to line up makes the real rate lower, perhaps by powers of ten. It's the forward rate alone, in the high-pressure limit, so a small molecule at a reactor's pressure can be far slower, and a surface far faster. The rates aren't checked against measurements, and an error of 10 kJ/mol changes one 8-fold at 300 °C. The methods share their entropies, whose error can be tenfold too, and isn't in the spread.", "200 °C": {"log10_of_the_rate_per_s": {"ωB97M-V": 6.6, "PBE0-D3(BJ)": 5.2, "r²SCAN-D4": 5.6, "ωB97M(2)": 6.5, "CCSD(T)": 6.8}, "spread_across_methods_in_powers_of_ten": 1.6, "in_ωB97M-V": {"set_by": "the products' parting", "ΔH_kJ_per_mol": 100, "log10_of_the_prefactor_of_exp(−ΔH/RT)_per_s": 17.7}}, "300 °C": {"log10_of_the_rate_per_s": {"ωB97M-V": 8.6, "PBE0-D3(BJ)": 7.5, "r²SCAN-D4": 7.8, "ωB97M(2)": 8.6, "CCSD(T)": 8.8}, "spread_across_methods_in_powers_of_ten": 1.3, "in_ωB97M-V": {"set_by": "the products' parting", "ΔH_kJ_per_mol": 99, "log10_of_the_prefactor_of_exp(−ΔH/RT)_per_s": 17.6}}, "400 °C": {"log10_of_the_rate_per_s": {"ωB97M-V": 10.0, "PBE0-D3(BJ)": 9.0, "r²SCAN-D4": 9.3, "ωB97M(2)": 10.0, "CCSD(T)": 10.2}, "spread_across_methods_in_powers_of_ten": 1.1, "in_ωB97M-V": {"set_by": "the products' parting", "ΔH_kJ_per_mol": 97, "log10_of_the_prefactor_of_exp(−ΔH/RT)_per_s": 17.5}}}, "species": [{"species": "SnCl2(PMe3)", "name": "dichloro(trimethylphosphine)tin", "formula": "C3H9Cl2PSn", "spin": "singlet", "starts_relaxed": {"by the learned potential": 40, "by DFT, until clearly higher": 1}, "in_PBE0-D3(BJ)": {"bonds_to_the_centre": [{"ligand": "Cl", "count": 2, "distances_Å": {"Sn–Cl": 2.44}, "bond_order": 0.75, "relaxed_force_constant_N_per_m": 136, "ligand's_intrinsic_charge_e": -0.48}, {"ligand": "PMe3", "count": 1, "distances_Å": {"Sn–P": 2.698}, "bond_order": 0.66, "relaxed_force_constant_N_per_m": 75, "ligand's_intrinsic_charge_e": 0.43}], "angles_degrees": {"Cl–Sn–Cl": [99], "Cl–Sn–P": [83]}, "centre's_charge_e": {"intrinsic": 0.53, "Bader": 1.07}, "dipole_moment_D": 6.73, "highest_filled_level_eV": -6.63, "orbital_gap_eV": 5.47, "zero_point_energy_kJ_per_mol": 305.5, "entropy_at_298_K_J_per_mol_K": 467, "strongest_harmonic_infrared_bands_[cm⁻¹,km/mol]": [[296, 75], [307, 23], [969, 58], [976, 117], [1310, 34]], "atoms_Å": "Sn 0.000 0.000 0.000; Cl 0.308 2.308 -0.728; Cl -1.404 0.389 1.957; C -2.179 0.390 -3.119; P -2.341 0.249 -1.317; C -3.514 -1.106 -1.035; C -3.218 1.745 -0.806; H -1.516 1.227 -3.340; H -3.149 0.559 -3.590; H -1.737 -0.521 -3.524; H -3.685 -1.196 0.039; H -4.464 -0.917 -1.539; H -3.094 -2.043 -1.400; H -2.581 2.606 -1.009; H -4.164 1.839 -1.341; H -3.394 1.694 0.268"}}, {"species": "SnCl2", "name": "tin dichloride", "formula": "Cl2Sn", "spin": "singlet", "spins_tried": ["singlet", "triplet"], "starts_relaxed": {"by the learned potential": 14, "by DFT, until clearly higher": 6}, "in_PBE0-D3(BJ)": {"bonds_to_the_centre": [{"ligand": "Cl", "count": 2, "distances_Å": {"Sn–Cl": 2.364}, "bond_order": 0.95, "relaxed_force_constant_N_per_m": 193, "ligand's_intrinsic_charge_e": -0.39}], "angles_degrees": {"Cl–Sn–Cl": [98]}, "centre's_charge_e": {"intrinsic": 0.79, "Bader": 1.21}, "dipole_moment_D": 3.18, "highest_filled_level_eV": -8.05, "orbital_gap_eV": 4.89, "zero_point_energy_kJ_per_mol": 4.9, "entropy_at_298_K_J_per_mol_K": 305, "strongest_harmonic_infrared_bands_[cm⁻¹,km/mol]": [[120, 3], [339, 99], [357, 48]], "atoms_Å": "Sn 0.000 0.000 0.000; Cl -2.146 -0.925 0.359; Cl 0.854 -1.678 -1.430"}}, {"species": "PMe3", "name": "trimethylphosphine", "formula": "C3H9P", "smiles": "CP(C)C", "spin": "singlet"}], "run_times": ["search over shapes, conformers and spins, with the learned potential OrbMol-v2, 3 runs (3 to 16 atoms): 10 to 124 s each on 4 vCPUs (AMD EPYC, Intel Xeon).", "PBE0-D3(BJ) relaxations and vibrations, in the DFT code (16 atoms): 212 s on 8 vCPUs (AMD EPYC).", "single points in four functionals, with PBE0's charges and bond orders, in the DFT code (16 atoms): 134 s on 8 vCPUs (AMD EPYC).", "PBE0-D3(BJ) relaxations and vibrations, in the DFT code, 2 runs (3 to 13 atoms): 23 to 92 s each on 4 vCPUs (AMD EPYC).", "single points in four functionals, with PBE0's charges and bond orders, in the DFT code, 2 runs (3 to 13 atoms): 16 to 56 s each on 4 vCPUs (AMD EPYC).", "PBE0 single points without and with spin–orbit coupling, in the DFT code (16 atoms): 16 s on 8 vCPUs (AMD EPYC).", "CCSD(T) in a triple-zeta basis, and MP2 in a quadruple-zeta one, in the DFT code, 2 runs (13 to 16 atoms): 18 to 257 s each on 16 vCPUs (AMD EPYC).", "PBE0 single points without and with spin–orbit coupling, in the DFT code, 2 runs (3 to 13 atoms): 3 to 5 s each on 4 vCPUs (AMD EPYC).", "CCSD(T) in a triple-zeta basis, and MP2 in a quadruple-zeta one, in the DFT code (3 atoms): 8 s on 8 vCPUs (AMD EPYC).", "PBE0-D3(BJ) single points of the two unrelaxed fragments, in the DFT code (3 atoms): 9 s on 4 vCPUs (AMD EPYC)."]}